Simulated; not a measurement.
{"formula": "Ca2InN", "space_group": "Cmcm", "property": "relaxed structure and formation energy", "method": {"name": "r²SCAN", "program": "dft", "known_error": "On compounds other than oxides and halides in our tests, it missed measured formation enthalpies by 0.06 eV per atom and volumes by 1.6% on average. Its competing phases and elements may have used any of our builds. Put on one zero, their energies agreed within 0.13 meV per atom in nine of ten, but about one magnetic run in fifty ended in another state."}, "notes": ["A learned potential took the relaxation's first steps, and DFT finished it. No distortion of lower symmetry was looked for, except any that an order of spins or orbitals brings, so the crystal may be unstable against one.", "The hull is built from a list of measured and predicted phases of these elements, in the same method. Most of those were relaxed by a learned potential and then loosely by DFT, which in a few left the potential's cell as it was.", "The states at the Fermi level are averaged over about 0.1 eV.", "A label such as Ca1 counts that element's sites, in the structure's order.", "The formation energy is relative to fcc Ca, tetragonal In and N₂ molecules.", "Our list of phases has no other structure of this formula, so none was compared."], "values": {"formation_energy_eV_per_atom": -0.838, "energy_above_hull_meV_per_atom": 0, "cohesive_energy_eV_per_atom": 3.68, "band_gap_eV": 0.0, "states_at_fermi_level_per_eV_per_atom": 0.28, "unenhanced_sommerfeld_coefficient_mJ_per_K2_per_mol_of_atoms": 0.66, "density_g_per_cm3": 3.95, "volume_Å3_per_atom": 21.98, "magnetic_order": "none", "dimensions_of_bonding": 3, "is_polar": false, "nearest_neighbours_Å": {"Ca–N": 2.35, "In–In": 2.93}, "neighbours": {"Ca1": "2 N at 2.35 Å (96° apart), 7 Ca (1 at 3.23, 2 at 3.48 and 4 at 3.62 Å) and 6 In (4 at 3.48 and 2 at 3.68 Å)", "Ca2": "4 N (2 at 2.40 and 2 at 2.52 Å), 11 Ca at 3.23 to 3.62 Å and 1 In at 3.67 Å", "In": "4 In (2 at 2.93 and 2 at 3.48 Å, the nearest two 116° apart) and 7 Ca (4 at 3.48, 1 at 3.67 and 2 at 3.68 Å)", "N": "6 Ca (2 at 2.35, 2 at 2.40 and 2 at 2.52 Å) [NCa₆ octahedron, angles 84 to 96°]"}, "lowest_mixture_of_other_formulas": [{"formula": "Ca19In8N7", "space_group": "Fm-3m", "share_of_atoms": 0.68, "formation_energy_eV_per_atom": -0.843, "structure_is_from": "the Materials Project"}, {"formula": "CaInN", "space_group": "Cmcm", "share_of_atoms": 0.27, "formation_energy_eV_per_atom": -0.752, "structure_is_from": "our own calculations"}, {"formula": "Ca3N2", "space_group": "Ia-3", "share_of_atoms": 0.05, "formation_energy_eV_per_atom": -0.953, "structure_is_from": "the Materials Project"}], "energy_above_that_mixture_meV_per_atom": -14}, "measured": ["Measured at an unlisted temperature: a = 3.532 Å, b = 20.204 Å and c = 4.969 Å (Bailey and DiSalvo, Journal of Alloys and Compounds 353, 146, 2003; COD 1531106). The relaxed volume is 0.8% smaller. In the measured cell, the relaxed fractional coordinates put every atom within 0.04 Å of its measured place.", "The measured superconducting critical temperature is 0.6 K, from the heat capacity's jump, on a polycrystal (Jeong et al., arXiv:1403.1348, 2014).", "The measured Sommerfeld coefficient is 4.24 mJ/K² per mole of formula units, below 1.2 K, from the heat capacity, on a polycrystal (Jeong et al., arXiv:1403.1348, 2014).", "Measured: Sommerfeld coefficient 1.06 mJ/(K² mol of atoms) (below 1.2 K, from the heat capacity, on a polycrystal).", "Measured on Ca2InN (orthorhombic): density 3.915 g/cm³ (single crystal, 160 K, X-ray density from lattice parameters).", "Measured: volume 22.16 Å³/atom (diffraction)."], "structure": {"cell": {"a": 3.484, "b": 20.298, "c": 4.972}, "sites": [["Ca", "4c", 0, 0.1217, 0.25], ["Ca", "4c", 0, 0.281, 0.25], ["In", "4c", 0, 0.4617, 0.25], ["N", "4c", 0, 0.6995, 0.25]], "relaxed_in": "r²SCAN", "before_relaxation": {"source": "a measured one from the Crystallography Open Database", "space_group": "Cmcm", "cell": {"a": 3.532, "b": 20.204, "c": 4.969}, "sites": [["Ca", "4c", 0, 0.1201, 0.25], ["Ca", "4c", 0, 0.2812, 0.25], ["In", "4c", 0, 0.4614, 0.25], ["N", "4c", 0, 0.6991, 0.25]]}}, "notes_on_the_results": {"notes": ["Through its 2 N, Ca1 shares an edge with 1 Ca, and corners with 8 Ca (Ca–N–Ca 96 to 179°). Through its 4 N, Ca2 shares edges with 5 Ca, and corners with 10 Ca (Ca–N–Ca 93 to 179°). That count leaves out In.", "The relaxed crystal is itself among the listed phases, one from the Materials Project, and the Materials Project or the COD lists a sample in its space group.", "No moments survive from a start with parallel spins.", "Its electrons could fill whole bands, but these overlap the next by at least 0.79 eV."]}, "run_times": {"relaxation_and_ground_state": ["r²SCAN single point, 4 runs (8 atoms): from 10 s (200 k-points, light settings) to 16 s (200 k-points, spin-polarised, light settings) on 4 vCPUs (AMD EPYC), summing to 57 s.", "r²SCAN relaxation, 2 runs (8 atoms, 5 steps): 14 s (288 k-points) and 14 s (560 k-points) on 16 vCPUs (AMD EPYC).", "r²SCAN single point with band energies (8 atoms, 336 k-points, bands at 239 k-points): 11 s on 16 vCPUs (AMD EPYC).", "Together these used 14 vCPU-minutes."]}}